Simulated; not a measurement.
{"formula": "Cs2LiAs", "space_group": "Cmcm", "property": "refractive index and optical absorption", "method": {"name": "r²SCAN+rVV10 by independent particles, moved to HSE06's gap, without excitons, local fields, phonons or spin–orbit coupling", "program": "dft", "known_error": "In our tests on 54 crystals with direct gaps over 1.2 eV, it missed the refractive index measured below the gap by 3% on average, while Abbe numbers were about a quarter too high, and absorption near the edge was often only half the measured."}, "notes": ["The onsets share the error of HSE06's gap. In our tests on 150 semiconductors to which it gave 1 to 4 eV, HSE06 missed the measured gap by 0.3 eV on average, and was up to about 1 eV too narrow in ionic ones.", "The remaining notes are on the crystal's structure and ground state.", "The gap in r²SCAN+rVV10 is typically 20 to 30% too narrow, by our tests."], "caution": "Some of these results are doubtful; see the notes after them.", "values": {"refractive_index_at_long_wavelengths": 2.48, "electronic_permittivity": 6.16, "refractive_index_at_589_nm": 3.25, "refractive_index_at_589_nm_by_polarisation": {"along a": 3.09, "along b": 3.39, "along c": 3.25}, "birefringence_at_long_wavelengths": 0.063, "birefringence_at_589_nm": 0.295, "abbe_number": null, "onset_of_direct_absorption_at_1_per_μm_eV": 1.96, "onset_above_band_gap_eV": 0.42, "onset_of_direct_absorption_at_10_per_μm_eV": 2.31, "direct_absorption_at_589_nm_per_μm": 3.6, "efficiency_of_an_ideal_solar_cell_0.5_μm_thick_by_direct_absorption_percent": 17.6}, "structure": {"cell": {"a": 11.195, "b": 8.088, "c": 6.437}, "sites": [["Cs", "8g", 0.167, 0.3591, 0.25], ["Li", "4a", 0, 0, 0], ["As", "4c", 0, 0.769, 0.25]], "relaxed_in": "r²SCAN+rVV10", "starting_structure": "a calculated one, made by putting other elements into a structure from the Materials Project or the Crystallography Open Database and relaxing it with the learned potential PET-OMat"}, "ground_state": {"method": "r²SCAN+rVV10", "program": "dft", "energy_above_hull_meV_per_atom": 0, "magnetic_order": "none"}, "notes_on_the_results": {"notes": ["Every transition is moved up by 0.21 eV, which makes the least direct gap 1.54 eV, as in HSE06. That is also its band gap.", "The transition across r²SCAN+rVV10's least direct gap, at Γ, is forbidden or nearly so: its Kane energy 2|p|²/m is under 0.01 eV. The first transition at that point whose mean Kane energy is 1 eV or more lies 0.42 eV higher.", "Direct absorption that is under 1 per μm, but can still matter in a thick piece, begins at the least direct gap of 1.54 eV.", "The polarisations' onsets lie close together: their spread, from where one reaches 1 per μm to where all do, is 0.07 eV.", "Up to 9 eV, the mean ε₂, smoothed by 0.1 eV, has a peak of 12 at 3.3 eV.", "Light of 589 nm lies above the direct gap, so the index there is the real part of a complex one, which we haven't tested and which can change fast with the wavelength. The mean index rises by 0.4900 from 656 to 486 nm, for an Abbe number of 4.6, which doesn't count, since the crystal absorbs at or near those wavelengths.", "Sunlight (AM1.5G) offers 27.6 mA/cm² above the band gap of 1.54 eV, of which a film 500 nm thick on a mirror, with no reflection at its front, absorbs 15.6. With only the radiative loss of a perfect absorber with that gap, a film's efficiency would be 17.6%."]}, "run_times": {"this_property": ["HSE06 single point with band energies (8 atoms, 75 k-points, bands at 6 k-points): 25 s on 16 vCPUs (Intel Xeon).", "r²SCAN+rVV10 single point with independent-particle optics (8 atoms, 72 k-points, 36-point k-mesh for the optics, 86 bands, k·p interpolation between the k-points): 44 s on 4 vCPUs (Intel Xeon).", "r²SCAN+rVV10 single point with independent-particle optics (8 atoms, 72 k-points, 1 k-point for the optics, 15 empty bands): 25 s on 4 vCPUs (Intel Xeon).", "Together these used 11 vCPU-minutes."]}}